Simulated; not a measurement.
{"formula": "FeI2", "space_group": "C2/m", "property": "the gap and the moments in HISS, a hybrid with two range separations", "method": {"name": "a middle-range hybrid, starting from the crystal as relaxed in r²SCAN+U+rVV10 (U = 2.5 eV on Fe)", "program": "dft", "run_in": "HISS", "in_general": "HISS has exact exchange only at middle range (Lucero et al., 2012). Spin–orbit coupling and zero-point motion are left out. Allowing for those, in our tests it usually beat HSE06 in main-group semiconductors above 1.5 eV (tetrahedral ones mostly within 0.3), copper and silver halides, and wide-gap ionic crystals, though there it stays too narrow. Narrower gaps were too wide, and transition-metal oxides' by up to 3 eV. The DFT code gives the levels and the moments, and our own scripts find the band edges among them.", "as_run": ["The ground state that it starts from has a gap of 1.92 eV, and isn't the one that we give for that method, which has 2.25."], "caveats": ["Spin–orbit coupling, which is left out, may narrow this gap. In our tests on 207 iodides, pooled over methods from PBE and r²SCAN to hybrids and G₀W₀, it took 0.2 eV off the gap in the median, and up to 0.5.", "The authors of HISS fitted its three parameters partly to the band gaps of a small set of solids, and this crystal may have been among them."]}, "structure": {"cell": {"a": 7.097, "b": 4.024, "c": 6.782, "beta": 90.2}, "sites": [["Fe", "2a", 0, 0, 0], ["I", "4i", 0.3333, 0, 0.7599]], "relaxed_in": "r²SCAN+U+rVV10 (U = 2.5 eV on Fe)", "starting_structure": "a calculated one from the Materials Project"}, "values": {"band_gap_by_HISS_in_eV": 3.12, "excess_of_the_least_direct_gap_over_the_band_gap_by_HISS_in_eV": 0.27}, "notes_on_the_results": {"notes": ["The DFT code calculated the crystal as relaxed in r²SCAN+U+rVV10, with no atom moved and in its magnetic order, in HISS, which has exact exchange only at middle range, on PBE: at most 36%, where two electrons are 0.8 Å apart, and none where they meet or are far apart.", "Band gap (HISS): 3.12 eV, indirect. The least direct gap is 3.39 eV. That is in the zone of the magnetic cell, which is twice as large as the crystal's primitive cell and folds its bands. That is from a start with the d or f orbitals filled another way, which ends 4 meV per atom below the usual start, with no atom moved. Spin–orbit coupling, which is left out, may narrow this gap. In our tests on 207 iodides, pooled over methods from PBE and r²SCAN to hybrids and G₀W₀, it took 0.2 eV off the gap in the median, and up to 0.5. r²SCAN+U+rVV10's own gap is 1.92 eV, and its least direct gap is 2.09 eV.", "Moments in HISS: Fe 3.69 (3.65 before) μB, with a net moment of 0.00 μB per formula unit.", "Here the spins alternate between sheets, which may not be the lowest state. "]}, "run_times": {"this_calculation": ["HISS single point with band energies (6 atoms, 50 k-points, bands at 4 k-points, spin-polarised): 5.4 min on 16 vCPUs (AMD EPYC).", "PBEsol+U single point, 2 runs (6 atoms, 12 k-points, spin-polarised): 10 to 13 s each on 4 vCPUs (Intel Xeon).", "PBEsol+U single point (6 atoms, 12 k-points, spin-polarised): 8 s on 16 vCPUs (Intel Xeon).", "PBEsol+U search for the lowest filling of the orbitals (6 atoms, 12 k-points, spin-polarised, light settings): 2.5 min on 4 vCPUs (Intel Xeon).", "HISS single point with band energies (6 atoms, 50 k-points, bands at 4 k-points, spin-polarised): 3.4 min on 16 vCPUs (Intel Xeon).", "Together these used 2.6 vCPU-hours."]}}